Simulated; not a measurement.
{"formula": "Ti4Ni2O", "space_group": "Fd-3m", "property": "a calculation that gave no result", "of": "the elastic constants, and the bulk, shear and Young's moduli, in a hybrid", "method": {"name": "small strains in a hybrid, starting from the crystal as relaxed in r²SCAN0", "program": "dft", "in_general": "The crystal is strained slightly along each independent direction, in the hybrid that relaxed it and its own magnetic order. Each cell's atoms are relaxed on a coarse k-mesh, and r²SCAN's change of stress on a fine one corrects for that, except in a magnetic or correlated insulator, or where a strain nearly closes r²SCAN's gap. The moduli are Hill's means at 0 K. The DFT code relaxes the crystal and each strained cell's atoms, and gives the stresses. Our own scripts combine them and fit the constants."}, "notes": ["Its times may leave out other runs that it had begun."], "structure": {"origin_choice": 2, "cell": {"a": 11.258}, "sites": [["Ti", "16c", 0, 0, 0], ["Ti", "48f", 0.4416, 0.125, 0.125], ["Ni", "32e", 0.206, 0.206, 0.206], ["O", "16d", 0.5, 0.5, 0.5]], "relaxed_in": "r²SCAN0", "starting_structure": "a measured one from the Crystallography Open Database"}, "notes_on_the_results": {"notes": ["The electrons did not reach self-consistency."]}, "run_times": {"this_calculation": ["r²SCAN relaxation in a fixed cell for the elastic constants, 6 runs (28 atoms, 8×8×8 k-mesh, spin-polarised): from 2.6 min to 19 min (both of those: 5 steps) on 16 vCPUs, summing to 58 min.", "r²SCAN0 relaxation in a fixed cell for the elastic constants, with its SCF unconverged, 2 runs (28 atoms, 16 k-points, spin-polarised): 2.0 to 3.5 min each on 32 vCPUs (Intel Xeon).", "Together these used 18 vCPU-hours."]}}